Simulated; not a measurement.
{"formula": "FrRb2Au3P2", "space_group": "R-3m", "property": "Mössbauer parameters", "of": {"nucleus": "197Au"}, "method": {"name": "r²SCAN+rVV10", "program": "dft", "known_error": "Those of linear gold(I) were 11 to 38% too small, and those of square-planar gold(III) up to 1.9 mm/s off, most of all where the measured one is near zero."}, "notes": ["Spin–orbit coupling is left out, which can move the gradients at and beside Au. In our tests it moved some heavy elements' by next to nothing, and Bi's in Bi₂Se₃ by over half.", "The line was fitted to shifts from −1.47 to +2.45 mm/s, so one outside that range may be further off.", "The remaining notes are on the crystal's structure and ground state.", "Nearly all the compounds of Fr from which the hull is built are copies of like elements' compounds, so a missing competing phase is likelier than usual.", "The gap in r²SCAN+rVV10 is typically 20 to 30% too narrow, by our tests."], "structure": {"cell": {"a": 6.32, "c": 20.272}, "sites": [["Fr", "3a", 0, 0, 0], ["Rb", "6c", 0, 0, 0.4123], ["Au", "9d", 0.5, 0, 0.5], ["P", "6c", 0, 0, 0.2435]], "relaxed_in": "r²SCAN+rVV10", "starting_structure": "a guess, made by putting other elements into another crystal's structure, with its cell estimated from like compounds, by learned potentials and a fit to DFT's volumes"}, "values": {"sites": {"Au": {"isomer_shift_mm_per_s": null, "quadrupole_splitting_mm_per_s": -6.05, "Vzz_1e21_V_per_m2": -57.0, "asymmetry": 0.05, "Vzz_axis": "towards a neighbouring P"}}}, "ground_state": {"method": "r²SCAN+rVV10", "program": "dft", "energy_above_hull_meV_per_atom": 0, "magnetic_order": "none"}, "notes_on_the_results": {"notes": ["The parameters are for atoms at rest. Velocities are for the γ ray of 77.3 keV. The splitting has the sign of eQVzz, for the ground level's tabulated quadrupole moment Q of +547 mb (Stone, IAEA, INDC(NDS)-0833, 2021).", "At Au the isomer shift comes out as +3.74 mm/s.", "By Löwdin's projections in the DFT code, Au's d orbitals hold 9.72 electrons, and dxy + dx²−y² − (dxz + dyz)/2 − dz² is +0.20, with z along the axis of Vzz. These counts move charge from anions to cations, so they compare only between sites with like neighbours, and to about 0.03 electron. A positive imbalance makes Vzz more positive, but uneven p orbitals, which aren't counted, often outweigh it.", "The isomer shift is against a source in Pt, from the density at the nucleus by a straight line that is fitted to the measured shifts of 12 sites. It misses those by nearly a fifth of their range, so the shift isn't given as a value."]}, "run_times": {"this_property": ["r²SCAN+rVV10 single point with electric field gradients (8 atoms, 196 k-points): 11 s on 4 vCPUs (Intel Xeon).", "r²SCAN+rVV10 single point (8 atoms, 196 k-points): 35 s on 4 vCPUs (Intel Xeon).", "Together these used 3.1 vCPU-minutes."]}}